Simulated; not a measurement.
{"formula": "BaLa2O4", "space_group": "Fd-3m", "property": "point defect", "of": {"defect": "interstitial La"}, "method": {"name": "r²SCAN supercell at one k-point, searched from several starting structures in PBEsol, corrected for its size, and set against HSE06's band edges", "program": "VASP 6.6.1, with our DFT code for the band edges and the permittivity, and pydefect 0.10.1 for the correction"}, "notes": ["The remaining notes are on the crystal's structure and ground state.", "The gap in r²SCAN is typically 20 to 30% too narrow, by our tests."], "caution": "Some of these results are doubtful; see the notes after them.", "structure": {"origin_choice": 2, "cell": {"a": 10.492}, "sites": [["Ba", "8a", 0.125, 0.125, 0.125], ["La", "16d", 0.5, 0.5, 0.5], ["O", "32e", 0.2679, 0.2679, 0.2679]], "relaxed_in": "r²SCAN", "starting_structure": "a calculated one from the Materials Project"}, "values": {"host_band_gap_eV": 4.84, "stable_charges": [3, 2, 0], "further_charges_may_be_stable": true, "transition_levels": [{"charges": "+3/+2", "above_valence_band_eV": 4.04, "below_conduction_band_eV": 0.8}, {"charges": "+2/0", "above_valence_band_eV": null, "below_conduction_band_eV": null}], "formation_energy_with_fermi_level_at_valence_band_top_eV": {"+3": -7.88, "+2": -3.84, "+1": 0.88, "0": null}, "formation_energy_with_fermi_level_in_mid_gap_eV": -0.62, "growth_for_these_energies": {"favours_the_defect": "most", "chemical_potentials_from_elements_at_0_K_eV": {"La": -1.02}, "in_equilibrium_with": ["the phases into which the crystal would decompose, in its place", "solid BaO from the Materials Project", "solid La₂O₃ from the Materials Project", "solid Ba₂O from our own calculations"]}, "opposite_growth": {"chemical_potentials_from_elements_at_0_K_eV": {"La": -7.56}, "in_equilibrium_with": ["the phases into which the crystal would decompose, in its place", "O₂ gas at 1000 K and 1 bar", "solid La₂O₃ from the Materials Project"], "adds_to_formation_energy_eV": 6.54}, "unpaired_electrons": {"+3": 0, "+2": 1, "0": null}, "capture_of_a_carrier": {"charge_before": 2, "captures": "hole", "zero_phonon_line_eV": 4.03, "relaxation_energy_eV": 0.66, "mean_phonon_energy_meV": 50, "huang_rhys_factor": 13.2, "classical_barrier_to_nonradiative_capture_eV": 4.34, "emission_peak_if_radiative_eV": 3.38, "emission_width_at_300_K_eV": 0.49}}, "ground_state": {"method": "r²SCAN", "program": "our DFT code", "energy_above_hull_meV_per_atom": 22, "magnetic_order": "none"}, "notes_on_the_results": {"notes": ["Charges from +3 to −3 were calculated, in a supercell of 56 atoms whose images lie 10.5 Å apart. There, at one mean-value k-point, away from Γ, VASP relaxed 22 defect structures with PBEsol, and then, with r²SCAN, the best at each charge that the defect held. A relaxation stops, often at its first step in the second functional, once it is predicted to gain under 4 meV more in the first or 8 meV in the second, and that gain is counted. One that runs out of steps may have up to 50 meV left. The size correction (after Kumagai and Oba) uses a static permittivity of 18.3.", "Aligned by the mean electrostatic potential, HSE06's valence-band top lies 0.66 eV below r²SCAN's, and its conduction-band bottom 0.15 eV above r²SCAN's, whose gap is 4.02 eV with the supercell's settings. Unless it is said below, a deep level stays put while those edges move, so its depth changes by that edge's shift.", "At a charge of +3, it has 4 O at 2.27 to 2.59 Å, and 2 Ba atoms have moved 1.4 Å away from it. At a charge of +2, with one unpaired electron and 66% of the atoms' spin on one La and one Ba, it has 5 O at 2.34 to 2.81 Å, and 2 Ba atoms have moved 1.3 to 1.5 Å away from it. At a charge of 0, with three unpaired electrons and 46% of the atoms' spin on one La, it has 2 O at 2.23 to 2.51 Å, and one Ba atom has moved 1.6 Å away from it. At a charge of −1, it has 6 O at 2.81 Å and 2 Ba at 2.86 Å.", "These energies put the crystal 9 meV per atom above its competing phases of other formulas, which is within the functional's error, so it is taken as level with them, which narrows the chemical potentials' range or fixes them. From its element at 0 K, whatever else that would form, it costs 1.02 eV less.", "At a charge of +2 the defect can capture a hole from the valence-band top, which frees 4.03 eV. The atoms then move, by 3.1 amu^½ Å in mass-weighted distance, and give 0.66 eV to phonons, so the emission peaks at 3.38 eV. Of that relaxation, 0.33 eV is the correction for the cell's size, mostly for the ions' polarisation beyond it. The motion and its forces are only those within the cell. By the forces that set off that motion, the phonons' mean energy is 50 meV, and so the Huang–Rhys factor is 13. That makes the band 0.43 eV wide at half its height in the cold, and 0.49 eV at 300 K. The two states' parabolas cross 4.3 eV up, which is the classical barrier to capture without light. Any error in HSE06's gap passes into these energies. Stiff modes rule the phonons' mean energy, so the Huang–Rhys factor is a lower bound. The hole is taken from its band's edge, though by this method it first traps itself in this crystal, by 0.47 eV, which would lower the zero-phonon line by as much. In our tests in GaN, this method's emission peaks were 0.15 to 0.9 eV too low.", "Where La has a partly filled d or f shell, its levels are less sure, since r²SCAN misplaces such a shell. The spin isn't settled, since with one unpaired electron the charge of 0 lies only about 0.12 eV higher than with three. Much of the conduction-band bottom lies on La, whose 4f levels r²SCAN misplaces, so the defect's levels are less sure than usual.", "At a charge of 0 the electron settles on La, whose empty 4f levels r²SCAN puts too low, so that charge's energy and levels aren't settled. Whether a charge more negative than 0 is stable isn't known, since that turns on an energy that this method can't give.", "These numbers aren't settled, and are only for information. With the Fermi level at the valence-band top, the formation energy came out at 5.15 eV at a charge of 0, 9.70 eV at −1, 14.91 eV at −2 and 20.37 eV at −3. Counted from the valence-band top, the runs put the level (+2/0) at 4.50 eV and the level (0/−1) at 4.54 eV.", "O₂ is taken as no richer than at 1000 K and 1 bar, and all else is at 0 K. With the Fermi level less than 2.62 eV above the valence-band top its energy is below zero, so it would form until it had pushed the Fermi level back.", "The size correction reaches 1.8 eV, so the energy at a charge of +3 is less sure. Each charge's spin was chosen at a k-point that splits degenerate levels, and in PBEsol unless another came close there, so a higher one may be the true one. Only its likeliest places were calculated, so a lower one may have been missed. Only the nearest neighbours are listed, so longer bonds may be left out. HSE06 often makes so wide a gap too narrow, by a few tenths of an eV or, in the widest, by over 2 eV, so levels may lie further from one edge or both than is given, and one just inside the true gap may be missed. The edges' error also passes into the formation energies of charged states, and of those with a shallow or localised carrier.", "The remaining notes are on the crystal's structure and ground state.", "The crystal lies 22 meV per atom above another structure of this formula, one from the Materials Project in space group Pnma."], "on_the_method": {"known_error": "This sort of defect wasn't checked systematically, but donors' levels deeper than 0.1 eV were 0.4 eV from measured ones on average, and anion vacancies' 0.6 eV; formation energies were 0.5 eV off for Schottky and Frenkel pairs, nearly all in halides, and a like calculation of neutral oxygen vacancies was 0.8 eV off."}}, "run_times": {"this_property": ["Our DFT code, r²SCAN single point (14 atoms, 3×3×3 k-mesh): 4 s on 4 vCPUs (Intel Xeon 6975P-C).", "Our DFT code, HSE06 single point with band energies (14 atoms, 16 k-points, bands at 1 k-point): 26 s on 16 vCPUs (AMD EPYC).", "Our DFT code, r²SCAN single point with band energies (14 atoms, 4×4×4 k-mesh, bands at 4 k-points): 9 s on 4 vCPUs (AMD EPYC).", "Our DFT code, r²SCAN DFPT Γ-point phonons, permittivity and Born charges with their ground state (14 atoms, 3×3×3 k-mesh, further k-points of its own for the field's response): 16 s on 16 vCPUs (AMD EPYC).", "pydefect, finite-size charge corrections, 29 runs: 2 to 3 s each on 4 vCPUs (AMD EPYC), summing to 71 s.", "Its runs, timed or not, include those on the perfect crystal, and any on an element, but not those behind its hull of competing phases."]}}